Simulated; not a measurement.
{"formula": "Zr2Cr3Fe", "space_group": "Amm2", "property": "Bader charges", "method": {"name": "r²SCAN, with Bader's analysis of the density", "program": "our DFT code", "known_error": "In our tests on over 100 crystals, our DFT code's and VASP's mean charges of an element differed by 0.01 e in the median, and by about 0.3 e at most, in perchlorates, where our DFT code's match a calculation with all the electrons."}, "notes": ["Sites are numbered by element in the order of the structure's list, and are given only where an element's atoms differ by 0.05 e or more.", "A Bader charge is not an oxidation state: in a salt it's usually smaller, and in an alloy it also counts how the atoms share the space.", "Our own script averages the atoms' charges, and gives any maximum of the density on a bond between two like atoms of a non-metal or metalloid to those atoms.", "Electrons between the atoms, as in an electride, count as an atom's unless the density has a maximum there.", "The remaining notes are on the crystal's structure and ground state.", "r²SCAN puts the magnetic metals Cr, Fe and Co too low in energy beside many of their compounds, so one that has been made can seem unstable, most of all where that element is among its competing phases.", "A non-collinear magnetic order, of which none was calculated, may be lower.", "r²SCAN can give a metal moments that are too large, or that the real one lacks, and can choose the wrong order.", "r²SCAN's large moments on Cr made several metals' volumes over 5% too large in our tests."], "caution": "The crystal's structure or ground state is in some doubt; see the notes after the results.", "values": {"mean_charges_e": {"Zr": 1.17, "Cr": -0.47, "Fe": -0.93}, "charges_of_unlike_sites_e": {"Cr1": -0.55, "Cr2": -0.31, "Cr3": -0.42, "Cr4": -0.55}, "mean_basin_volumes_Å3": {"Zr": 15.7, "Cr": 16.3, "Fe": 16.6}}, "structure": {"cell": {"a": 8.239, "b": 5.117, "c": 9.193}, "sites": [["Zr", "4c", 0.1952, 0, 0], ["Zr", "4c", 0.3177, 0, 0.3322], ["Cr", "2a", 0, 0, 0.5028], ["Cr", "2b", 0.5, 0, 0.8359], ["Cr", "4c", 0.261, 0, 0.6645], ["Cr", "4d", 0, 0.2448, 0.254], ["Fe", "4e", 0.5, 0.2435, 0.0805]], "relaxed_in": "r²SCAN", "starting_structure": "a calculated one from the Materials Project"}, "ground_state": {"method": "r²SCAN", "program": "our DFT code", "energy_above_hull_meV_per_atom": 129, "magnetic_order": "ferrimagnetic"}, "notes_on_the_results": {"notes": ["The remaining notes are on the crystal's structure and ground state.", "Another structure of this formula, one built by analogy with a form of Zr₂V₃Fe, in space group C2/m, lies 6 meV per atom below the crystal.", "In its magnetic order, a distortion strains the crystal by up to 1.4% and shifts atoms by up to 0.05 Å, which is averaged out in the structure that is given."]}, "run_times": {"this_property": ["Our DFT code, r²SCAN single point with Bader charges (12 atoms, 480 k-points, spin-polarised): 3.3 min on 16 vCPUs (AMD EPYC)."]}}